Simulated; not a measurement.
{"material": "amorphous Zr₈₃Hf₉Ti₈ oxide", "family": "amorphous high-κ oxides", "design": {"base": "Zr", "second": "Ti", "second_percent": 8, "third": "Hf", "third_percent": 9, "fourth": null, "fourth_percent": 0, "nitrogen": 0}, "nominal_atomic_percent": {"Hf": 3.0, "O": 66.67, "Ti": 2.67, "Zr": 27.67}, "method": "One cell of this glass, which learned potentials quenched from the melt and DFT then relaxed. One cell's values scatter about the glass's. Springs kept the hot anions from pairing. So fast a quench leaves more disorder than a real glass has, and the composition may really crystallise or unmix. VASP then calculated the cells in r²SCAN+rVV10 at one k-point, without spin. A cell counts as relaxed if no force is over 0.15 eV/Å. A learned potential proposes how the ions follow a strain or a field, and directions in which it slides are pinned. That can leave one cell's modulus a fifth too high. The moduli are Voigt's averages, an upper bound. Neighbours are counted within 1.32 times the cation's usual distance to its three nearest anions, and their means are over the cations. The mean bond length averages each kind of bond's median. The formation energy is from the elements' crystals and molecules, whose runs had their own cutoff and k-meshes, with no correction. The electrons' responses are plain r²SCAN's. The spectrum is of independent electrons on a finer mesh, with the empty bands raised by HSE06's shift. Tauc's line is fitted where α is 30,000 to 200,000 per cm, and no gap is given where it ends well below the cells' lowest transitions. The index is at 633 nm, from ε∞ in a finite field, with that spectrum's dispersion.", "check_against_measurements": {"summary": "Against measurements on dense films and bulk glasses of oxides and oxynitrides, this method's mean error, and its root-mean-square error in a change, were: density 1% low and 5% (45 cases); Young's modulus 18% low and 21% (29 cases); index 1% high and 3% (34 cases); dielectric constant κ 3% low and 37% (76 cases); Tauc gap 13% low and 23% (31 cases, and 1 with no value). Over amorphous materials of all sorts, they were 1% high and 2% for 50 bond lengths, and 1% high and 13% for 53 coordination numbers. No formation energy or thermal conductivity was compared.", "properties": {"density": {"bar": "met", "least_change_taken_as_resolved": "12%"}, "Young's modulus": {"bar": "missed, with an error in a change of 21% (23% among films), against a bar of 11% and 64% for predicting no change", "least_change_taken_as_resolved": "26%"}, "refractive index": {"bar": "missed, with an error in a change of 4.1% among films, against a bar of 3.5% and 19% for predicting no change", "least_change_taken_as_resolved": "7%"}, "dielectric constant κ": {"bar": "missed, with an error in a change of 37% (45% among films), against a bar of 15% and 90% for predicting no change", "least_change_taken_as_resolved": "57%"}, "Tauc gap": {"bar": "missed, with an error in a change of 23%, against a bar of 9% and 39% for predicting no change", "least_change_taken_as_resolved": "26%"}, "mean bond length": {"bar": "missed, with an error in a change of 2.7% among films, against a bar of 2% and 22% for predicting no change", "least_change_taken_as_resolved": "4%"}, "mean coordination number": {"bar": "missed, with an error in a change of 13% (15% among films), against a bar of 10% and 69% for predicting no change", "least_change_taken_as_resolved": "17%"}}}, "known_limit": "In the comparison with measurements, five of nine films with much La or Zr had a calculated κ of 1.6 to 1.8 times the measured one, though two of LaLuO₃ had a third too little. So a rise in κ that comes from adding either may not be real.", "atoms_in_the_cell": {"Hf": 3, "O": 66, "Ti": 2, "Zr": 28}, "density_g_per_cm3": 5.689, "youngs_modulus_gpa": 132.165, "mean_coordination": 6.485, "mean_bond_length_angstrom": 2.123, "formation_energy_ev_per_atom": -3.642, "bulk_modulus_gpa": 134.753, "shear_modulus_gpa": 49.443, "failures": [], "structure_from_the_learned_potential": {"cubic_cell_side_angstrom": 10.735, "positions_angstrom": {"Hf": [[2.243, 6.9, 10.307], [7.241, 6.914, 7.744], [10.312, 3.637, 5.453]], "O": [[10.4, 0.481, 9.768], [3.118, 5.1, 10.601], [7.96, 10.644, 2.165], [4.462, 10.69, 9.37], [4.636, 2.941, 8.262], [7.242, 7.374, 9.697], [7.77, 0.445, 8.097], [5.979, 0.543, 6.39], [1.37, 7.868, 1.028], [1.219, 8.4, 8.883], [6.999, 2.757, 7.437], [0.487, 8.162, 6.117], [8.514, 10.555, 4.863], [0.409, 0.82, 1.915], [1.842, 0.361, 7.423], [5.89, 10.147, 4.117], [1.752, 5.335, 3.433], [1.641, 8.085, 3.603], [3.808, 8.184, 9.923], [7.344, 2.375, 10.024], [2.177, 6.144, 8.25], [3.71, 4.652, 6.482], [2.056, 10.432, 0.01], [2.471, 6.761, 5.454], [8.496, 4.709, 0.097], [10.156, 2.989, 9.57], [4.32, 8.215, 4.572], [9.887, 0.202, 7.011], [9.728, 5.01, 3.945], [8.968, 2.309, 4.633], [5.857, 3.008, 5.092], [4.982, 2.065, 0.006], [5.375, 10.42, 1.216], [4.065, 7.299, 2.084], [5.502, 5.549, 4.444], [7.57, 5.38, 6.139], [8.719, 2.292, 1.794], [9.193, 8.729, 0.188], [3.203, 10.192, 2.489], [6.153, 8.865, 8.054], [6.617, 5.004, 8.541], [9.405, 2.881, 7.155], [0.227, 6.309, 9.933], [6.905, 7.776, 3.413], [0.769, 2.639, 4.103], [1.033, 10.549, 4.665], [4.054, 4.394, 2.705], [5.826, 2.072, 2.698], [3.499, 8.66, 7.076], [5.293, 6.574, 7.065], [10.105, 9.488, 2.854], [1.125, 2.793, 6.571], [7.31, 4.593, 2.918], [0.123, 5.506, 6.228], [1.88, 2.283, 9.415], [3.306, 2.203, 4.079], [3.614, 10.727, 5.454], [7.372, 8.146, 5.977], [0.373, 3.703, 1.555], [6.58, 8.319, 1.138], [2.611, 2.385, 1.089], [9.338, 7.55, 4.409], [9.077, 6.547, 1.81], [7.134, 10.543, 10.249], [9.054, 5.836, 8.391], [9.202, 8.338, 7.915]], "Ti": [[3.443, 6.344, 6.961], [5.689, 3.899, 3.427]], "Zr": [[0.545, 2.044, 0.301], [5.223, 8.867, 2.641], [5.086, 1.151, 4.523], [8.433, 8.537, 2.18], [9.041, 6.675, 10.47], [3.656, 6.299, 3.666], [1.993, 1.35, 5.415], [8.954, 9.985, 9.253], [3.533, 3.33, 9.906], [0.192, 6.798, 7.908], [1.276, 9.507, 2.034], [7.676, 6.187, 4.335], [2.138, 3.454, 2.802], [0.439, 6.594, 4.487], [5.497, 9.183, 6.138], [9.497, 0.792, 3.174], [2.644, 9.749, 8.737], [2.367, 9.003, 5.284], [5.994, 1.38, 8.764], [5.775, 8.898, 10.097], [6.936, 1.307, 1.059], [3.651, 0.566, 0.774], [5.701, 4.348, 6.799], [0.238, 1.701, 8.072], [8.3, 3.801, 8.871], [9.169, 4.322, 1.945], [8.108, 1.327, 6.309], [9.332, 9.065, 5.908]]}}, "structure_relaxed_by_dft": {"cubic_cell_side_angstrom": 10.737, "positions_angstrom": {"Hf": [[2.238, 6.908, 10.317], [7.25, 6.918, 7.744], [10.314, 3.642, 5.456]], "O": [[10.395, 0.468, 9.765], [3.097, 5.1, 10.624], [7.965, 10.645, 2.167], [4.462, 10.692, 9.376], [4.637, 2.962, 8.269], [7.249, 7.376, 9.702], [7.787, 0.479, 8.114], [5.985, 0.546, 6.393], [1.354, 7.871, 1.031], [1.236, 8.392, 8.884], [6.999, 2.771, 7.437], [0.489, 8.169, 6.126], [8.507, 10.562, 4.859], [0.412, 0.816, 1.922], [1.836, 0.349, 7.411], [5.878, 10.145, 4.124], [1.753, 5.336, 3.445], [1.651, 8.085, 3.61], [3.806, 8.188, 9.935], [7.347, 2.382, 10.027], [2.189, 6.14, 8.259], [3.719, 4.664, 6.466], [2.052, 10.441, 0.016], [2.466, 6.764, 5.47], [8.51, 4.712, 0.091], [10.164, 2.975, 9.571], [4.322, 8.205, 4.582], [9.89, 0.202, 6.995], [9.73, 5.012, 3.945], [8.966, 2.315, 4.638], [5.855, 3.01, 5.092], [4.986, 2.061, 10.736], [5.384, 10.428, 1.231], [4.061, 7.292, 2.09], [5.516, 5.554, 4.453], [7.587, 5.382, 6.138], [8.718, 2.293, 1.794], [9.197, 8.727, 0.191], [3.203, 10.194, 2.491], [6.176, 8.88, 8.055], [6.628, 5.017, 8.538], [9.408, 2.894, 7.156], [0.234, 6.307, 9.93], [6.906, 7.781, 3.401], [0.762, 2.63, 4.1], [1.023, 10.536, 4.659], [4.051, 4.395, 2.719], [5.819, 2.074, 2.701], [3.509, 8.674, 7.084], [5.302, 6.585, 7.067], [10.107, 9.492, 2.868], [1.121, 2.789, 6.571], [7.313, 4.595, 2.921], [0.128, 5.502, 6.232], [1.884, 2.27, 9.402], [3.298, 2.196, 4.07], [3.612, 10.729, 5.447], [7.374, 8.142, 5.966], [0.373, 3.69, 1.548], [6.584, 8.329, 1.132], [2.614, 2.38, 1.084], [9.344, 7.554, 4.404], [9.075, 6.545, 1.815], [7.131, 10.543, 10.254], [9.061, 5.843, 8.397], [9.203, 8.34, 7.905]], "Ti": [[3.45, 6.35, 6.971], [5.691, 3.904, 3.431]], "Zr": [[0.551, 2.021, 0.293], [5.227, 8.861, 2.64], [5.078, 1.154, 4.519], [8.437, 8.545, 2.173], [9.049, 6.675, 10.474], [3.656, 6.301, 3.681], [1.98, 1.343, 5.406], [8.945, 9.981, 9.255], [3.523, 3.337, 9.912], [0.194, 6.796, 7.907], [1.275, 9.511, 2.048], [7.678, 6.193, 4.331], [2.134, 3.456, 2.796], [0.444, 6.596, 4.49], [5.496, 9.189, 6.132], [9.5, 0.798, 3.179], [2.642, 9.765, 8.748], [2.362, 9.001, 5.304], [5.987, 1.39, 8.764], [5.772, 8.89, 10.087], [6.935, 1.302, 1.057], [3.66, 0.565, 0.782], [5.714, 4.358, 6.793], [0.229, 1.701, 8.067], [8.306, 3.8, 8.88], [9.176, 4.322, 1.947], [8.109, 1.33, 6.313], [9.334, 9.07, 5.892]]}}, "run_times": ["melt and quench on the learned potential PET-MAD-S 1.6 (with VASP's single points, to correct its pressure), 6 runs (99 to 102 atoms): 4,403 to 8,741 s each on 4 vCPUs (AMD EPYC, Intel Xeon).", "r²SCAN+rVV10 relaxation in VASP, 6 runs (99 to 102 atoms): 302 to 1,382 s each on 16 vCPUs (AMD EPYC).", "r²SCAN response to a field in VASP, 4 runs (99 to 102 atoms): 1,011 to 1,530 s each on 16 vCPUs (AMD EPYC, Intel Xeon).", "r²SCAN+rVV10 force constants in VASP, 4 runs (99 to 102 atoms): 787 to 1,188 s each on 16 vCPUs (AMD EPYC, Intel Xeon).", "r²SCAN+rVV10 elastic constants in VASP, 6 runs (99 to 102 atoms): 962 to 1,550 s each on 16 vCPUs (AMD EPYC, Intel Xeon).", "HSE06 levels in VASP, 4 runs (99 to 102 atoms): 221 to 386 s each on 16 vCPUs (AMD EPYC, Intel Xeon).", "r²SCAN optical spectrum in VASP, 4 runs (99 to 102 atoms): 614 to 1,174 s each on 16 vCPUs (AMD EPYC)."]}